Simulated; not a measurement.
{"formula": "Ba2GdPuO6", "space_group": "Fm-3m", "property": "relaxed structure and formation energy", "method": {"name": "r²SCAN+U (U = 1 eV on Pu)", "program": "dft", "known_error": "On 18 oxides and halides of Np and Pu in our tests, each left out of the fit of its elements' energies, it missed measured formation enthalpies by 0.04 eV per atom on average, but, partly against estimated enthalpies, it put some halides 0.05 to 0.27 too low."}, "notes": ["A learned potential took the relaxation's first steps, and DFT finished it. No distortion of lower symmetry was looked for, except any that an order of spins or orbitals brings, so the crystal may be unstable against one.", "The values with spin–orbit coupling rest on a further run, with no atom moved and the spins started along c. All the others leave it out.", "The hull is built from a list of measured and predicted phases of these elements, in the same method. Most of those were relaxed by a learned potential and then loosely by DFT, which in a few left the potential's cell as it was.", "The energies of the metals with a U, and of O₂, F₂ and Cl₂, each have a shift that is fitted to measured formation enthalpies.", "The density takes Pu's mass number as 244.", "The formation energy is relative to bcc Ba, ferromagnetic hcp Gd, Pu's fitted energy and O₂'s fitted energy.", "Our list of phases has no other structure of this formula, so none was compared.", "The moments on plutonium are the spins alone, without the orbital moment, which opposes the spin and is usually as large or larger. The real moments on plutonium, and their order, may be quite different, or they may vanish.", "Plutonium has no stable isotope, so this crystal is radioactive.", "Its gap is called direct or indirect in the zone of the magnetic cell, which is twice as large as the crystal's primitive cell and folds its bands.", "The formation energy isn't corrected for spin–orbit coupling.", "In our tests on NpO₂ and PuO₂, the gap in r²SCAN+U was 0.9 to 1.4 eV too narrow (against the measured gaps in McCleskey et al., J. Appl. Phys. 113, 013515, 2013).", "r²SCAN+U can choose the wrong magnetic order, or give one to a crystal that really has none."], "caution": "Some of these results are doubtful; see the notes after them.", "structure": {"cell": {"a": 8.763}, "sites": [["Ba", "8c", 0.25, 0.25, 0.25], ["Gd", "4a", 0, 0, 0], ["Pu", "4b", 0.5, 0.5, 0.5], ["O", "24e", 0.2572, 0, 0]], "relaxed_in": "r²SCAN+U (U = 1 eV on Pu)", "before_relaxation": {"source": "a guess, made by putting other elements into another crystal's structure, and relaxing or resizing it with learned potentials", "space_group": "Fm-3m", "cell": {"a": 8.738}, "sites": [["Ba", "8c", 0.25, 0.25, 0.25], ["Gd", "4a", 0, 0, 0], ["Pu", "4b", 0.5, 0.5, 0.5], ["O", "24e", 0.2582, 0, 0]]}}, "values": {"formation_energy_eV_per_atom": -3.342, "energy_above_hull_meV_per_atom": 0, "band_gap_eV": 2.03, "gap_is_direct": true, "least_direct_gap_eV": 2.03, "density_g_per_cm3": 7.62, "volume_Å3_per_atom": 16.82, "magnetic_order": "antiferromagnetic", "kind_of_order_is_decided_in_this_method": true, "net_moment_μB_per_formula_unit": 0.0, "band_gap_with_spin_orbit_eV": 2.02, "dimensions_of_bonding": 3, "is_polar": false, "nearest_neighbours_Å": {"Pu–O": 2.13, "Gd–O": 2.25, "Ba–O": 3.1}, "neighbours": {"Ba": "12 O at 3.10 Å [BaO₁₂ cuboctahedron]", "Gd": "6 O at 2.25 Å [GdO₆ octahedron]", "Pu": "6 O at 2.13 Å [PuO₆ octahedron]", "O": "1 Pu at 2.13 Å, 1 Gd at 2.25 Å and 4 Ba at 3.10 Å"}, "shortest_distances_of_other_pairs_Å": {"Ba–Gd": 3.79, "Ba–Pu": 3.79}, "lowest_mixture_of_other_formulas": [{"formula": "Ba3PuO6", "space_group": "P2_1/c", "share_of_atoms": 0.5, "formation_energy_eV_per_atom": -3.025, "structure_is_by_analogy": true}, {"formula": "Gd2O3", "space_group": "Ia-3", "share_of_atoms": 0.25, "formation_energy_eV_per_atom": -3.81, "structure_is_from": "the Materials Project"}, {"formula": "BaPuO3", "space_group": "Pnma", "share_of_atoms": 0.25, "formation_energy_eV_per_atom": -3.381, "structure_is_from": "the Materials Project"}], "energy_above_that_mixture_meV_per_atom": -31}, "notes_on_the_results": {"notes": ["Through its 12 O, Ba shares faces with 6 Ba, 4 Gd and 4 Pu, and corners with 12 Ba. Through its 6 O, Gd shares faces with 8 Ba, and corners with 6 Pu. Through its 6 O, Pu shares faces with 8 Ba, and corners with 6 Gd.", "The relaxed crystal is itself among the listed phases, one built by analogy with a form of Ba₂GdUO₆.", "Occupations of the f shells' natural orbitals, out of 1 for each spin, with U = 1 eV on Pu: Pu, majority 0.98 × 3, 0.31 × 3, 0.00 and minority 0.21 × 3, 0.07 × 3, 0.00. These 5f orbitals are found without spin–orbit coupling, which would mix them, so the real states are combinations of them.", "The electrons with a U may settle in several states, and this is the lowest that a search found in this cell."]}, "run_times": {"relaxation_and_ground_state": ["The learned potential PET-OMat, first guess at the structure, which DFT may not use (10 atoms): 11 s on 4 vCPUs (AMD EPYC).", "r²SCAN+U single point, 13 runs (spin-polarised): from 12 s (10 atoms, 4×4×4 k-mesh, light settings) to 75 s (20 atoms, 32 k-points, light settings) on 4 vCPUs, summing to 7.1 min.", "r²SCAN+U single point, 2 runs (20 atoms, 108 k-points, spin-polarised): 12 to 21 s each on 16 vCPUs.", "r²SCAN+U search for the lowest filling of the orbitals, 2 runs (16 k-points, spin-polarised, light settings): 20 s (20 atoms) and 1.8 min (10 atoms) on 4 vCPUs (Intel Xeon).", "r²SCAN+U relaxation (10 atoms, 4×4×4 k-mesh, spin-polarised, 5 steps): 77 s on 4 vCPUs (Intel Xeon).", "r²SCAN+U single point with band energies, 2 runs (20 atoms, 108 k-points, spin-polarised): 20 s (bands at 22 k-points) and 23 s (bands at 40 k-points) on 16 vCPUs (AMD EPYC).", "r²SCAN+U single point with band energies (20 atoms, 25 k-points, bands at 8 k-points, spin-polarised): 66 s on 4 vCPUs (Intel Xeon).", "r²SCAN+U+SOC single point with band energies (20 atoms, 25 k-points, bands at 8 k-points): 92 s on 16 vCPUs (AMD EPYC).", "Together these used 92 vCPU-minutes."]}}